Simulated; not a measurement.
{"property": "binding of a point defect to a dislocation", "host": "GaAs", "host_structure": "zinc-blende", "dislocation": "90° Shockley partial", "burgers_vector": "1/6⟨112⟩, 2.31 Å long", "line": "⟨110⟩", "glide_plane": "{111}", "core": "As core", "form": "glide set, with the double-period reconstruction", "defect": "interstitial O", "series": ["Interstitials at the 90° Shockley partial (As core; double period) in GaAs, by defect", "Interstitial O at the dislocations of GaAs, by dislocation"], "definition": "The defect's energy in the perfect crystal less that at its best place found at the core, each over the same cell without it, so that a positive value means attraction. The defect is defined by the atoms added and removed, and may take any shape. The main value has the Fermi level at the middle of each method's own gap, and on each side the charge that HSE06 makes stable there, among those found. The cores' own bands keep their filling.", "cell": "A periodic cell of 576 atoms, 16.0 Å long along the line, has two straight dislocations of opposite sign, joined by a ribbon of intrinsic stacking fault. Each lies 20 Å from the nearest other, and the cell was strained to cancel its mean stress, except along the line. The two cores are chemically unlike, and can carry opposite charges, which shifts each one's electrostatic potential. One dislocation takes the defect.", "method": "Plane-wave PAW DFT in our DFT code, at 0 K, with no vibrations or spin–orbit coupling. Every run has a cutoff of 330 eV (the middle of its fade, and below the program's default for many elements), with our DFT code's larger frozen core for As, and Gaussian smearing of 0.01 eV. r²SCAN relaxed the structures, at its own lattice. The values in HSE06 and a dielectric-dependent r²SCAN hybrid (8.6% exact exchange, which is 1/ε∞ in r²SCAN) are single points on those. Each supercell's energy follows our DFT code's search for lower electronic states, magnetic ones included. The reference is a perfect supercell of 576 atoms with the same length along the line. Forces are under 0.02 eV/Å, at the k-point (¼, ¼, ¼). Charged cells have Kumagai and Oba's correction, with r²SCAN's static permittivity (a mean of 13.7), and the two cells are aligned by the potential at the atoms farthest from the cores. A charge counts only where our own test finds its carriers bound to the defect, and not spread through the cell or along a core. A carrier that only a hybrid's own relaxation would trap is missed.", "search": "At the core the learned potential PET-MAD made 96 relaxations, from unlike hollows and other places and from random leaps. At each charge of the main search another learned potential relaxed 76 starts. In 192 more in all, the interstitial had changed places with a near atom. DFT relaxed 31 structures: the lowest of those, and at other charges its own lowest and some with a bond opened. The perfect crystal was searched likewise, with 6 in DFT.", "known_errors": "This kind of calculation missed its small check against measurements. In Si, r²SCAN binds neutral O 44% and neutral B 90% more strongly than measured, and neutral Au 53% more weakly, though measurements average over sites. A weaker check of sites, mostly against images of nitride alloys, passed with 9 of 10: in eight cases in GaN, AlN and diamond (four from one experiment) r²SCAN puts the solute on the observed side of the core, as its size alone would, and in GaN it picks the dislocation that gathers more Al, but not the one that gathers more Mg. Binding energies in other hosts, and the charge levels, are unchecked. In 15 repeats, a cell with 1.8 times the atoms changed r²SCAN's binding by 0.025 eV (3%) on average, and by up to 0.08 eV (20%) for a charged dopant in GaAs. In 5, a longer line changed it by 0.016 eV (1%) on average. In 29 random cases, two searches from different seeds, one twice as wide and neither with exchanges of atoms, gave main values within 0.05 eV in 25. For a vacancy and an interstitial in SiC they differed by 0.6 and 0.7 eV (19 and 66%). In 6 cases the energy at some charge differed by over 0.1 eV, so the other charges and the levels are less sure. On 67 bindings in 14 semiconductors, r²SCAN in VASP differed by 0.024 eV (2%) on average, and at most by 0.18 eV (43%), for Cu in InP. That leaves out five in which VASP ended in another spin state, and those in which it gave no value. In 58 tests of r²SCAN, PBEsol and RPBE on small cells, these settings gave forces within 0.5% of those at 600 eV with the default cores.", "doubts": ["A charged defect's binding here includes the electrostatic potential of a charged line, which depends on the distance to the other core, and in a real crystal on its screening.", "Some of these results are doubtful; see the notes after them."], "charge": {"at_the_core": -2, "in_the_perfect_crystal": 0}, "binding_energy_eV": {"r²SCAN": 1.25, "HSE06": 1.18, "dielectric-dependent r²SCAN hybrid": 1.26}, "agreement": "All find attraction. They span 0.08 eV, or 7% of their mean size.", "by_charge": {"+2": {"r²SCAN at the core": "leaves holes in a band", "r²SCAN in the perfect crystal": "leaves holes in a band"}, "0": {"r²SCAN at the core": "1 As + 1 Ga at 1.75–1.87 Å, 0.0 μB", "r²SCAN in the perfect crystal": "1 As + 1 Ga at 1.75–1.81 Å, 0.0 μB", "binding_eV": {"r²SCAN": 1.03, "HSE06": 1.05}}, "−1": {"r²SCAN at the core": "3 Ga at 1.92–1.96 Å, 1.0 μB", "r²SCAN in the perfect crystal": "not calculated"}, "−2": {"r²SCAN at the core": "3 Ga at 1.94–1.96 Å, 0.0 μB", "r²SCAN in the perfect crystal": "4 Ga at 2.05–2.06 Å, 0.0 μB", "binding_eV": {"r²SCAN": 2.22, "HSE06": 2.33}}, "−3": {"r²SCAN at the core": "3 Ga at 1.92–1.96 Å, 1.0 μB, but not stable while the clean core is neutral, so the core itself may hold these carriers", "r²SCAN in the perfect crystal": "not calculated"}}, "charge_levels": {"about": "Transitions between the charges that count, in eV above the perfect crystal's valence edge, so with no shallow, hydrogen-like ones. HSE06 has only the charges that r²SCAN makes stable, or nearly so, in or near its gap, at the core or in the crystal. The core's are given only within the window in which the clean core stays neutral, as judged by the clean array's bands and by opening a bond to trap two carriers. Here it's narrowed by a deeper trap, which separate runs found by relaxing a guest's charged form without the guest.", "r²SCAN": {"crystal's_gap": 0.96, "in_the_perfect_crystal": "none found", "window": [0.2, 0.51], "at_the_core": {"0/−2": 0.37}, "binding_eV_with_the_Fermi_level_at_the_window's_ends": [1.03, 1.31]}, "HSE06": {"crystal's_gap": 1.36, "in_the_perfect_crystal": {"0/−2": 1.26}, "window": [0.25, 0.78], "at_the_core": {"0/−2": 0.62}, "binding_eV_with_the_Fermi_level_at_the_window's_ends": [1.05, 1.37]}}, "by_place": {"about": "r²SCAN's binding at each unlike place that it relaxed, with the charge 0 there and in the perfect crystal.", "columns": ["x from the core's middle (Å)", "y", "the clean site's volume (% over the crystal's)", "nearest atoms", "binding (eV)"], "rows": [[2.8, 0.2, 3.0, "1 As + 1 Ga at 1.75–1.87 Å", 1.03], [-2.3, 0.2, 3.1, "1 As + 1 Ga at 1.75–1.87 Å", 1.0], [0.6, 0.6, 4.4, "1 As + 1 Ga at 1.75–1.84 Å", 0.99], [-0.2, 0.5, 4.5, "1 As + 1 Ga at 1.75–1.84 Å", 0.97], [1.4, 2.6, 4.6, "1 As + 1 Ga at 1.76–1.84 Å", 0.9], [0.1, -0.9, 1.2, "3 Ga at 1.86–1.97 Å", 0.83], [3.9, -0.7, 0.4, "3 Ga at 1.93–1.96 Å", 0.75], [2.8, 0.4, 2.1, "1 As + 1 Ga at 1.75–1.88 Å", 0.7]]}, "structures_in_r²SCAN": {"about": "Of the main states. Atoms are given in Å from the guest, with z along the line, and at the core y normal to {111}. The crystal's nearest neighbours are 2.45 Å apart. An interstitial's clean site is the six nearest atoms of the clean cell. A Löwdin charge depends on its basis, and suits only a comparison of the two places.", "clean_core": {"period_ang": 8.02, "in_8.02_ang_of_line": {"rings_of_3_4_5_or_7_atoms": {"5": 4, "7": 8}, "atoms_without_their_four_usual_neighbours": {"As bonded to 1 As and 3 Ga": 4}}, "shortest_and_longest_bonds_ang": {"Ga–As": [2.39, 2.58], "As–As": [2.51, 2.51]}, "least_and_greatest_bond_angle_deg": [94, 133]}, "at_the_core": {"ang_from_the_core's_middle": 3.8, "side": "the extra half-plane's (compressed)", "clean_site's_Voronoi_volume_percent_over_the_crystal's": 0.4, "electron's_potential_energy_at_the_clean_site_over_the_far_atoms'_eV": -0.28, "nearest_atoms": "3 Ga at 1.94–1.96 Å", "host_atoms_that_moved_over_0.3_bonds": 7, "Lowdin_charge_e": -0.68, "moment_added_to_the_cell_muB": 0.0, "charge_correction_eV": 0.18, "atoms": ["O 0.00 0.00 0.00", "Ga 0.57 0.94 -1.60", "Ga -0.07 -1.95 -0.19", "Ga -0.58 0.93 1.62", "As 2.70 0.34 1.84", "As -3.02 0.28 1.55", "As -1.40 1.15 -2.98", "As 1.04 -2.95 1.75", "As 2.90 0.31 -2.14", "As -2.28 -2.98 -0.29", "As 0.95 -2.86 -2.26", "As -0.04 3.41 1.70", "As -0.56 0.11 4.04", "As 0.23 3.56 -2.06", "Ga 3.98 1.12 -0.08", "As -3.43 0.06 -2.37", "Ga 3.28 -2.03 1.78", "Ga -3.39 -2.15 1.69", "Ga -4.19 1.17 -0.35"]}, "in_the_perfect_crystal": {"nearest_atoms": "1 As + 1 Ga at 1.75–1.81 Å", "host_atoms_that_moved_over_0.3_bonds": 0, "Lowdin_charge_e": -0.73, "moment_added_to_the_cell_muB": 0.0, "relaxation_volume_from_the_cell's_pressure_ang3": 13.2, "atoms": ["O 0.00 0.00 0.00", "As 1.16 -0.89 -0.96", "Ga -0.40 0.22 1.75", "Ga -0.15 0.04 -2.79", "As -0.24 2.64 1.59", "As -2.62 -0.75 1.58", "Ga 3.38 0.07 -0.59", "Ga 0.99 -3.29 -0.58", "As -0.18 2.48 -2.53", "Ga -1.33 3.30 -0.50", "As -2.46 -0.75 -2.53", "Ga -3.62 0.07 -0.51", "As 0.98 -0.76 3.47", "As 3.26 2.51 -0.53", "Ga 2.11 3.34 1.49", "As -1.35 -4.01 -0.53", "Ga -2.51 -3.20 1.49"]}}, "notes_on_the_results": {"doubts": ["Atoms over two bonds from the defect moved by up to 1.8 Å, so the core has shifted or been rebuilt, and the value holds for one defect in each 16 Å of line."]}, "run_times": ["r²SCAN relaxation of the host alone in the dipole's cell, with a search for lower electronic states, in our DFT code (576 atoms): 49 s on one H100.", "a search of a defect's sites and shapes, with the learned potential PET-MAD, 2 runs (576 atoms): 313 to 492 s each on 16 vCPUs (AMD EPYC).", "r²SCAN relaxation of the defect in the dipole's cell, with a search for lower electronic states, in our DFT code, 31 runs (577 atoms): 49 to 131 s each on one H100.", "relaxations with a learned potential, and not DFT, 13 runs (577 atoms): 6 to 30 s each on one shared H100.", "r²SCAN relaxation of the host after the guest has left, in the dipole's cell, with a search for lower electronic states, in our DFT code, 6 runs (576 atoms): 60 to 123 s each on one H100.", "HSE06 single point of the defect in the dipole's cell, with a search for lower electronic states, in our DFT code, 3 runs (577 atoms): 111 to 134 s each on one H100.", "HSE06 single point of the host alone in the dipole's cell, with a search for lower electronic states, in our DFT code (576 atoms): 87 s on one H200.", "r²SCAN relaxation of carriers that the clean core traps, in the dipole's cell, with a search for lower electronic states, in our DFT code, 2 runs (576 atoms): 57 to 72 s each on one H200.", "HSE06 single point of carriers that the clean core traps, in the dipole's cell, with a search for lower electronic states, in our DFT code (576 atoms): 92 s on one H200.", "dielectric-dependent r²SCAN hybrid single point of the defect in the dipole's cell, with a search for lower electronic states, in our DFT code (577 atoms): 135 s on one H100.", "dielectric-dependent r²SCAN hybrid single point of the host alone in the dipole's cell, with a search for lower electronic states, in our DFT code (576 atoms): 120 s on one H200.", "r²SCAN relaxation of the host alone in the perfect supercell, with a search for lower electronic states, in our DFT code (576 atoms): 41 s on one H100.", "r²SCAN relaxation of the defect in the perfect supercell, with a search for lower electronic states, in our DFT code, 6 runs (577 atoms): 47 to 52 s each on one H100.", "HSE06 single point of the defect in the perfect supercell, with a search for lower electronic states, in our DFT code, 2 runs (577 atoms): 106 to 123 s each on one H100.", "HSE06 single point of the host alone in the perfect supercell, with a search for lower electronic states, in our DFT code (576 atoms): 87 s on one H200.", "dielectric-dependent r²SCAN hybrid single point of the defect in the perfect supercell, with a search for lower electronic states, in our DFT code (577 atoms): 141 s on one H100.", "dielectric-dependent r²SCAN hybrid single point of the host alone in the perfect supercell, with a search for lower electronic states, in our DFT code (576 atoms): 114 s on one H200."]}